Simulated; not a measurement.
{"formula": "Sc3Zn2Si3", "space_group": "Cmcm", "property": "plasma frequency and Fermi velocity", "method": {"name": "r²SCAN", "program": "The DFT code and BoltzTraP2 26.3.1", "known_error": "In our tests on 28 metals, its plasma frequencies missed the measured ones by 13% in the median and were mostly too high, most of all in the magnets Fe and FeSn, at 1.7 and 2.6 times the measured."}, "notes": ["BoltzTraP2 interpolated the bands from 947 irreducible k-points. The sums over the Fermi surface are at 300 K, without spin–orbit coupling. The plasma frequency is Drude's, unscreened. All electrons are taken to have one mean free path λ, which isn't calculated. Correlations that make electrons heavier are left out."], "structure": {"cell": {"a": 3.994, "b": 10.151, "c": 13.366}, "sites": [["Sc", "4c", 0, 0.141, 0.25], ["Sc", "8f", 0, 0.429, 0.1162], ["Zn", "8f", 0, 0.2804, 0.5982], ["Si", "4c", 0, 0.859, 0.25], ["Si", "8f", 0, 0.1051, 0.042]], "relaxed_in": "r²SCAN", "starting_structure": "a calculated one from the Alexandria database"}, "values": {"plasma_frequency_eV": 2.78, "rms_fermi_velocity_1e5_m_per_s": 3.28, "resistivity_times_mean_free_path_1e-16_ohm_m2": 22.6, "lowest_plasma_frequency_eV": 2.64, "highest_plasma_frequency_eV": 3.03, "resistivity_times_mean_free_path_along_best_axis_1e-16_ohm_m2": 19.0, "resistivity_times_mean_free_path_along_worst_axis_1e-16_ohm_m2": 27.2}, "ground_state": {"method": "r²SCAN", "program": "dft", "energy_above_hull_meV_per_atom": 56, "magnetic_order": "none"}, "notes_on_the_results": {"notes": ["The plasma frequency is 3.03 eV along b, 2.65 along a and 2.64 along c, with a root mean square of 2.78. On their own k-mesh, these sums have 0.47 states per eV and atom at the Fermi level.", "The resistivity times λ is 19.0 × 10⁻¹⁶ Ω m² along b, 23.1 along a and 27.2 along c, with a harmonic mean of 22.6."]}, "run_times": {"this_property": ["r²SCAN single point with band energies, 7 runs (16 atoms, 160 k-points): from 11 s (bands at 60 k-points) to 40 s (bands at 947 k-points) on 16 vCPUs (AMD EPYC), summing to 3.1 min.", "BoltzTraP2, band interpolation and Boltzmann transport, 4 runs (16 atoms, 9 bands): from 3 s (60 irreducible k-points) to 7 s (947 irreducible k-points) on 4 vCPUs (AMD EPYC), summing to 17 s.", "Together these used 50 vCPU-minutes."]}}